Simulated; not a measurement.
{"formula": "SrIn2As2O7", "space_group": "R32", "property": "band gap under pressure", "method": {"name": "r²SCAN, from cells of slightly less and more volume with the shape and atoms relaxed, at 0 K", "program": "dft", "known_error": "In our tests of r²SCAN on nine mostly stiff crystals without moments, the gap's dE/d ln V was on average 1.0 eV from the measured one and its dE/dP 7 meV per GPa, though a soft crystal's error per GPa can be many times that."}, "notes": ["The remaining notes are on the crystal's structure and ground state.", "The gap in r²SCAN is typically 20 to 30% too narrow, by our tests."], "caution": "Some of these results are doubtful; see the notes after them.", "structure": {"cell": {"a": 5.479, "c": 26.031}, "sites": [["Sr", "3a", 0, 0, 0], ["In", "6c", 0, 0, 0.4248], ["As", "6c", 0, 0, 0.2395], ["O", "3b", 0, 0, 0.5], ["O", "18f", 0.0412, 0.3936, 0.94]], "relaxed_in": "r²SCAN", "starting_structure": "a guess, made by putting other elements into a known structure and scaling its cell"}, "values": {"gap_slope_with_pressure_meV_per_GPa": null, "gap_slope_with_log_volume_eV": null, "least_direct_gap_slope_with_log_volume_eV": -2.5, "hydrostatic_bulk_modulus_GPa": 51.4}, "ground_state": {"method": "r²SCAN", "program": "dft", "energy_above_hull_meV_per_atom": 146, "band_gap_eV": 3.38, "magnetic_order": "none"}, "notes_on_the_results": {"notes": ["With 2% less and more volume (steps of 0.02 in ln V), and the shape and atoms relaxed, the pressure changes by +1.04 and −1.02 GPa, which is a bulk modulus of 51.4 GPa. Each 1% of volume changes a by 0.17% and c by 0.65%.", "The r²SCAN gap changes by +37 meV when squeezed and by −48 meV when stretched. Those make no single slope. The squeezed side alone gives a dE/d ln V of −1.84 eV and the stretched side −2.40, and neither counts as a result.", "The least direct gap changes by +47 meV when squeezed and by −53 meV when stretched, so its dE/d ln V is −2.50 eV and its dE/dP is 48.6 meV per GPa.", "Its elastic constants didn't settle whether the structure is mechanically stable, and these results are for it with its symmetry kept."]}, "run_times": {"this_property": ["r²SCAN relaxation in a fixed cell, 7 runs (12 atoms, 196 k-points): from 6 s (1 step) to 15 s (4 steps) on 16 vCPUs (AMD EPYC), summing to 83 s.", "r²SCAN single point with band energies, 3 runs (12 atoms, 49 k-points, bands at 27 k-points): 15 to 17 s each on 4 vCPUs (AMD EPYC), summing to 47 s.", "Together these used 25 vCPU-minutes."]}}